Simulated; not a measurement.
{"fragment": "Ti(CH3CH(CH3)OH)(CH3CH(CH3)O)3N", "formula": "TiC12H29NO4", "face": "TiN(100)", "about": "Part of a network of reactions for the thermal atomic layer deposition of TiN on itself. The slab was cut from the crystal at rev-vdW-DF2's lattice (a = 4.230 Å), and is 6.4 Å thick, with its lowest 50% of atoms held and N and Ti outermost. In rev-vdW-DF2 it had the lowest surface energy of 6 endings with the film's own formula, of 6 low-index faces that aren't polar, each in its smallest cell. In rev-vdW-DF2's tests of this slab with Cl, CO and an adatom, a finer k-mesh than the energies' moved an energy of adsorption by up to 0.03 eV (1.4%), a wider cell (where the site was the same) by 0.010 eV (0.5%), and more held layers by 0.12 eV (6.2%), where the percentages are of those energies' mean size. Its low work function can bring the program's warning of density in the vacuum, but 7.5 Å more vacuum moved the energies of NH₃, NH₂ and Br by under 0.001 eV (0.1% of their binding). Vibrations are taken on a rigid slab, so by the reduced mass the stretch of a bond to one of its N, other than H's, can be a quarter or more too low.", "method": "Plane-wave PAW DFT. rev-vdW-DF2 made the structures and vibrations, from starts that learned potentials proposed, and r²SCAN+rVV10, optB88-vdW and RPBE are single points on those structures. optB88-vdW is close kin to rev-vdW-DF2, so their agreement shows little, and RPBE has no dispersion, so it binds large fragments too weakly. A star marks what is adsorbed. Each fragment is alone in its cell on a clean face, where a film that grows is crowded and rough. Energies are electronic, with no zero-point energy unless they say so. The slab is Ti60N60, with its lowest 60 atoms held, in a cell of 1.34 nm² by 27.5 Å, with a dipole correction. Its k-mesh is 2×2 shifted for structures and 2×2 shifted for energies, which are extrapolated from a Gaussian smearing of 0.2 eV. Each energy had a search for lower electronic states. rev-vdW-DF2's also tested for a magnet, and the other methods have spin only where it found one. Free molecules and solids were relaxed in rev-vdW-DF2 too, in cells and meshes of their own, and each method has one cutoff for them and the slab. Atoms count as bonded within 1.22 times the sum of their covalent radii plus 0.1 Å, and hollows of different stacking aren't told apart. Wavenumbers are with the slab held still, so by the reduced mass the stretch of a bond to one of its atoms is too low, by up to about half where that atom is much the lighter.", "search": "The learned potential PET-MAD relaxed 112 starts, which were made by docking it at random sites. It then tried 96 changes to the lowest. Another learned potential relaxed 144 more starts. DFT relaxed 4 of the proposed structures.", "known_errors": ["Against 9 binding energies of H, O and small molecules on Ru, Rh and Ir, derived from measurements, the mean absolute error was 0.33 eV (29% of the mean size) in rev-vdW-DF2, 0.49 (43%) in r²SCAN+rVV10, 0.33 (29%) in optB88-vdW and 0.29 (25%) in RPBE. In rev-vdW-DF2, all of them were too strong. RPBE's error is mostly that of NH₃ and two alkanes, which it binds too weakly or not at all. In rev-vdW-DF2, 7 differences between them of over 0.2 eV (0.61 on average) were 25% off, and 100% had the right sign. So rev-vdW-DF2 missed our pass mark (0.2 eV and 25%, with differences under 50% off and 85% right in sign). Trends between faces are barely tested. No measured case had a halogen, a precursor or a large ligand, or was on Mo or a compound.", "In all 26 whole reactions that were checked against tabulated enthalpies (of metal halides, carbonyls and RuO₄), all four methods put the way from the gaseous precursor to the film too far uphill, by a mean 1.6 to 1.9 eV a molecule (47% to 57% of the mean size). Their spread doesn't show this error, and how it's shared among the steps is unknown.", "A random 75 early fragments were searched again, about three times as hard and from another seed. In rev-vdW-DF2 that found a state over 0.1 eV lower (3% of a mean formation energy) in 6 of them, by at most 0.8 eV. The larger ones among them had had about 50 to 65 starts on PET-MAD, where later ones have 112."], "first_starts_that_became_something_else_on_PET-MAD": {"Ti(CH3CH(CH3)O)3N* + CH3CH(CH3)OH*": 35, "Ti(CH3CH(CH3)O)4(NH)*": 5, "Ti(CH3CH(CH3)OH)(CH3CH(CH3)ON)(CH3CH(CH3)O)2*": 3, "Ti(CH3CH(CH3)O)3(NH)* + CH3CH(CH3)O*": 1, "others": 1}, "formation_energy_eV": {"reaction": "Ti(solid) + 12 CH4(g) + 4 H2O(g) + NH3(g) → Ti(CH3CH(CH3)OH)(CH3CH(CH3)O)3N* + 15 H2(g)", "rev-vdW-DF2": 1.48, "r²SCAN+rVV10": 1.55, "optB88-vdW": 0.48, "RPBE": 7.59, "range": "7.11 eV, 256% of their mean size (1.07 eV without RPBE)", "signs": "agree"}, "in_rev-vdW-DF2": {"bonded": "Ti to 1 N and 3 Ti; O to 1 Ti (×3); N to 1 Ti", "bonds_to_the_slab_Å": {"Ti1–N(s)": [2.22], "Ti1–Ti(s)": [2.82, 3.11, 3.23], "O12–Ti(s)": [2.25], "O35–Ti(s)": [2.12], "O46–Ti(s)": [2.07], "N47–Ti(s)": [1.84]}, "own_bonds_Å": {"C2–C6": 1.52, "C6–C8": 1.52, "Ti1–O12": 2.52, "C6–O12": 1.46, "C14–C18": 1.53, "C18–C20": 1.53, "Ti1–O24": 1.89, "C18–O24": 1.42, "C25–C29": 1.53, "C29–C31": 1.53, "Ti1–O35": 2.13, "C29–O35": 1.44, "C36–C40": 1.53, "C40–C42": 1.53, "Ti1–O46": 2.03, "C40–O46": 1.44, "Ti1–N47": 1.76}, "bader_charge_e": -1.2, "bader_charges_e": {"Ti1": 2.0, "C2": 0.02, "C6": 0.45, "C8": 0.01, "O12": -1.15, "C14": 0.02, "C18": 0.55, "C20": 0.03, "O24": -1.11, "C25": 0.01, "C29": 0.51, "C31": 0.01, "O35": -1.18, "C36": 0.01, "C40": 0.52, "C42": 0.01, "O46": -1.16, "N47": -1.2}, "work_function_eV": {"clean": 3.18, "with_it": 3.03}, "d_band_centre_of_the_bonded_atoms_when_clean_eV": 0.79, "largest_move_of_a_slab_atom_Å": 0.38, "wavenumbers_cm-1": "42 43 55 56 67 71 85 93 99 107 111 119 126 141 152 162 163 170 175 187 204 224 226 233 245 249 256 261 274 288 294 305 313 322 335 359 367 391 403 404 433 445 449 456 492 525 535 572 629 761 789 807 808 823 830 885 888 894 900 902 904 910 913 919 922 926 966 1092 1092 1098 1104 1105 1109 1113 1117 1142 1143 1148 1154 1285 1304 1313 1314 1318 1321 1324 1332 1332 1334 1334 1336 1338 1339 1353 1355 1389 1413 1414 1423 1426 1428 1430 1432 1434 1435 1439 1442 1444 1453 1455 1457 1465 2842 2858 2881 2907 2920 2923 2925 2928 2931 2933 2938 2942 2967 2969 2988 2989 2990 2993 2996 2997 3000 3005 3010 3013 3016 3019 3020 3033 3069", "poses_and_their_eV_above_it_on_the_structures_mesh": [["Ti to 1 N and 3 Ti; O to 1 Ti (×3); N to 1 Ti", 0.0], ["Ti to 1 N and 3 Ti; O to 1 Ti (×3); N to 1 Ti", 0.08], ["Ti to 1 N and 4 Ti; O to 1 Ti (×3); N to 1 Ti", 0.13], ["Ti to 1 N and 3 Ti; O to 1 Ti (×3); N to 1 Ti", 0.24]], "structure_Å": "Ti1 0.00 0.00 2.30; C2 4.32 -1.28 3.51; H3 4.40 -0.20 3.71; H4 4.75 -1.81 4.38; H5 4.94 -1.52 2.63; C6 2.88 -1.71 3.29; H7 2.26 -1.43 4.16; C8 2.75 -3.20 3.03; H9 3.52 -3.54 2.32; H10 1.75 -3.42 2.63; H11 2.88 -3.76 3.96; O12 2.31 -0.98 2.16; H13 2.43 0.01 2.26; C14 -1.81 0.21 5.49; H15 -1.90 -0.85 5.77; H16 -2.25 0.82 6.29; H17 -2.37 0.39 4.56; C18 -0.34 0.59 5.28; H19 -0.31 1.68 5.08; C20 0.50 0.30 6.52; H21 0.49 -0.77 6.74; H22 1.55 0.60 6.36; H23 0.12 0.85 7.40; O24 0.22 -0.09 4.17; C25 3.27 2.82 3.15; H26 3.51 3.44 2.27; H27 3.92 1.94 3.16; H28 3.50 3.42 4.05; C29 1.79 2.42 3.16; H30 1.59 1.89 4.10; C31 0.86 3.64 3.09; H32 1.18 4.33 2.29; H33 -0.17 3.31 2.92; H34 0.91 4.21 4.03; O35 1.51 1.49 2.10; C36 -1.12 -4.02 3.23; H37 -0.04 -4.17 3.42; H38 -1.68 -4.48 4.06; H39 -1.39 -4.56 2.30; C40 -1.46 -2.54 3.12; H41 -1.16 -2.05 4.06; C42 -2.97 -2.32 2.94; H43 -3.17 -1.28 2.65; H44 -3.38 -3.02 2.18; H45 -3.50 -2.54 3.87; O46 -0.70 -1.89 2.09; N47 -1.45 0.97 2.05; Ti(s) -1.58 1.04 0.22; Ti(s) 1.43 1.74 0.00; Ti(s) -0.79 -1.96 0.02; N(s) 0.32 -0.11 0.11; Ti(s) 2.20 -1.24 -0.07"}, "run_times": ["a search for a fragment's poses with the learned potential PET-MAD (167 atoms): 2,419 s on 16 vCPUs (AMD EPYC).", "relaxations with a learned potential, and not DFT (167 atoms): 62 s on one shared H100.", "rev-vdW-DF2 relaxation of a slab, 5 runs (120 to 167 atoms): 53 to 1,829 s each on 16 vCPUs (AMD EPYC, Intel Xeon).", "rev-vdW-DF2 single point on a slab, with a search for lower electronic states, 3 runs (120 to 167 atoms): 42 to 694 s each on 16 vCPUs (AMD EPYC).", "r²SCAN+rVV10 single point on a slab, with a search for lower electronic states, 2 runs (120 to 167 atoms): 207 to 413 s each on 16 vCPUs (AMD EPYC, Intel Xeon).", "optB88-vdW single point on a slab, with a search for lower electronic states, 2 runs (120 to 167 atoms): 58 to 114 s each on 16 vCPUs (AMD EPYC, Intel Xeon).", "RPBE single point on a slab, with a search for lower electronic states, 2 runs (120 to 167 atoms): 42 to 45 s each on 16 vCPUs (AMD EPYC).", "rev-vdW-DF2 force constants of an adsorbate by finite differences in the DFT code, 8 runs (167 atoms): 882 to 3,143 s each on 16 vCPUs (AMD EPYC, Intel Xeon)."]}